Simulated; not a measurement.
{"formula": "Sr3Cu2O4I2", "space_group": "I4/mmm", "property": "magnetic ground state among collinear orders", "method": {"name": "r²SCAN+U+rVV10 (U = 3 eV on Cu)", "program": "dft", "known_error": "It can choose the wrong order, or give one to a crystal that really has none, and on three antiferromagnets of divalent Cu in our tests, r²SCAN with a U made the strongest coupling 1.3 to 1.9 times the measured one. Its competing phases and elements may have used any of our builds. Put on one zero, their energies agreed within 0.13 meV per atom in nine of ten, but about one magnetic run in fifty ended in another state."}, "notes": ["The moments are spins alone, and a site's is that within a sphere whose radius is about 0.4 of its atom's shortest bond.", "The values with spin–orbit coupling rest on a further run, with no atom moved and the spins started along c. All the others leave it out.", "In our tests on ten oxides and oxychlorides of divalent Cu, the gap in r²SCAN with a U missed measured ones by 0.4 eV on average, and was from 1.0 too narrow to 0.4 too wide.", "With spin–orbit coupling a gap in r²SCAN+U+rVV10 is usually too narrow, so it needn't be nearer the real one than the gap without."], "caution": "Some of these results are doubtful; see the notes after them.", "structure": {"cell": {"a": 3.98, "c": 26.714}, "sites": [["Sr", "2a", 0, 0, 0], ["Sr", "4e", 0, 0, 0.1248], ["Cu", "4e", 0, 0, 0.4359], ["O", "8g", 0, 0.5, 0.0638], ["I", "4e", 0, 0, 0.3096]], "relaxed_in": "r²SCAN+U+rVV10 (U = 3 eV on Cu)", "starting_structure": "a calculated one, made by putting other elements into a structure from the Materials Project or the Crystallography Open Database and relaxing it with the learned potential PET-OMat"}, "values": {"magnetic_order": "antiferromagnetic", "kind_of_order_is_decided_in_this_method": true, "net_moment_μB_per_formula_unit": 0.0, "site_moments_μB": {"Cu": [0.56, -0.56]}, "with_spin_orbit": {"sizes_of_spin_moments_μB": {"Cu": 0.56}}, "without_it_on_the_same_k_points": {"sizes_of_spin_moments_μB": {"Cu": 0.56}}, "list_of_orders": [{"order": "the ground state's order (spins opposed in all of the Cu–Cu pairs at 3.42 Å, all at 3.98 Å and half at 10.33 Å)", "energy_meV_per_magnetic_atom": -151}, {"order": "spins opposed in none of the Cu–Cu pairs at 3.42 Å, all at 3.98 Å and half at 10.33 Å", "energy_meV_per_magnetic_atom": -149}, {"order": "spins opposed in none of the Cu–Cu pairs at 3.42 Å, half at 3.98 Å and half at 10.33 Å", "energy_meV_per_magnetic_atom": -55}, {"order": "spins opposed in all of the Cu–Cu pairs at 3.42 Å, none at 3.98 Å and all at 10.33 Å", "energy_meV_per_magnetic_atom": -1.3}, {"order": "parallel spins (0.4 μB on Cu)", "energy_meV_per_magnetic_atom": 0}]}, "ground_state": {"method": "r²SCAN+U+rVV10", "program": "dft", "energy_above_hull_meV_per_atom": 1}, "notes_on_the_results": {"notes": ["By their coarse meshes of k-points, the list's energies can be several meV off.", "Spins are opposed in all of the Cu–Cu pairs at 3.43 Å and in all at 3.98 Å. The pairs that O bridges at over 140° are Cu–O–Cu at 3.98 Å (179°), all opposed.", "This is the lowest state found from ten collinear starts. The list's distances and energies, per Cu, are from rougher runs with fewer k-points, on the structure relaxed from parallel spins. With the two compared states relaxed and with the full k-points, this state lies 156 meV per Cu below parallel spins. The list leaves out further states, from −1.3 up. In the list, the states at −1.3 and 0 are metals.", "The electrons with a U may settle in several states, and this is the lowest that a search found in this cell."]}}